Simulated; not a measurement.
{"formula": "PbErCuSe3", "space_group": "Pnma", "property": "lattice thermal conductivity", "of": {"temperature_K": 600}, "method": {"name": "the phonons' Boltzmann equation with three-phonon, four-phonon and isotope scattering, and wave-like tunnelling between branches, on forces from r²SCAN", "program": "Our DFT code, phono3py 4.13 and FourPhonon 1.3, with our own scripts for the force constants", "known_error": "In our tests near 300 K, some in PBEsol, crystals that were too anharmonic for this method or had imaginary modes came out at 0.3 to 4 times the measured value."}, "notes": ["The crystal is taken as perfectly ordered, and any mixing of its elements on one kind of site, as in a solid solution, would usually lower the conductivity, and greatly if their masses differ widely.", "Wavevectors q are in the reciprocal axes of the conventional cell.", "The vibrations are calculated without spin–orbit coupling, which can shift them with such heavy atoms.", "Our tests of these vibrations against measurement had no crystal with a partly filled 4f shell in the core.", "The remaining notes are on the crystal's structure and ground state.", "Er is calculated as trivalent, with its 4f electrons held in the core, so their moment and levels are left out. Its PAW file is pslibrary's, regenerated with an added f projector that was set by agreement with VASP.", "r²SCAN puts Cu's and Ag's filled d levels too high, so such a compound's gap is typically 0.6 to 1.1 eV too narrow, and can close.", "With spin–orbit coupling a gap in r²SCAN is usually too narrow, so it needn't be nearer the real one than the gap without.", "The ground state's values with spin–orbit coupling are our DFT code's without it, plus the changes that VASP finds in r²SCAN, since our DFT code can't add it with our PAW files that hold 4f electrons in the core."], "caution": "Some of these results are doubtful; see the notes after them.", "structure": {"cell": {"a": 10.526, "b": 4.032, "c": 13.541}, "sites": [["Pb", "4c", 0.2242, 0.25, 0.0042], ["Er", "4c", 0.4803, 0.25, 0.2436], ["Cu", "4c", 0.2633, 0.25, 0.721], ["Se", "4c", 0.0854, 0.25, 0.6078], ["Se", "4c", 0.2338, 0.25, 0.3288], ["Se", "4c", 0.4537, 0.25, 0.6159]], "relaxed_in": "r²SCAN", "starting_structure": "a calculated one from the Materials Project"}, "values": {"conductivity_W_per_m_K": null}, "ground_state": {"method": "r²SCAN", "program": "our DFT code", "energy_above_hull_meV_per_atom": 0, "magnetic_order_without_4f_moments": "none"}, "notes_on_the_results": {"notes": ["The conductivity isn't settled, since in displacements as large as thermal motion's at 600 K the cubic forces are 32.6% of the harmonic ones, and we trust force constants of the lattice at rest only up to 30%. The fitted force constants give no imaginary phonon.", "Its phonons' widths are on average 20.5% of their frequencies, counting none as over 100%, where we trust this perturbation theory only up to 8%. Without four-phonon scattering, whose calculated rates are unsure once they are so high, the mean width would be 10.0%. The solution itself came to 0.30 W/(m K), as a mean over directions. That and the figures below may be far off, and count as no values. In our tests, crystals that were too anharmonic mostly came out at 0.4 to 0.9 times their measured conductivities, but CuI at 4 times. The force constants were fitted to the forces in 58 randomly displaced supercells, with Born charges found by perturbation theory in our DFT code with r²SCAN.", "By direction, the solution came to 0.30 W/(m K) along a, 0.40 along b and 0.21 along c. These values by direction aren't settled, since the mesh of phonons is too coarse for them.", "The heat capacity is 1.72 MJ/(m³ K). In displacements as large as classical thermal motion's, the cubic forces are 33% of the harmonic ones. The strongest bonds set that figure, which says little of a loosely held atom. Over all the modes, most of which carry little heat, the phonons' widths are on average 20.5% of their frequencies, and would be 10.0% without four-phonon scattering. Four-phonon collisions make 36% of the scattering of those that carry the heat.", "Half of the heat is carried by phonons below 44 cm⁻¹, and nine tenths below 107, in a spectrum that reaches 202. Half is carried by free paths of over 0.74 nm, in modes that hold 2.8% of the heat capacity. Half is carried by phonons that are faster than 1.3 km/s, and half by those that live longer than 0.65 ps. These medians follow whichever modes still carry the heat, so more scattering can raise them.", "By frequency, in steps of 20 cm⁻¹ from zero, the shares of the heat are 25, 22, 16, 10, 14, 5, 3 and 2%, with 3% above 160. By branch, counted from the lowest at each wavevector, the first 6 carry 11, 11, 2, 5, 4 and 7%, and the other 66 together 60%.", "These are the 8 modes with the largest shares of the heat on this mesh of 325 wavevectors, each with its number of equivalent wavevectors, its frequency, speed and lifetime, and their joint share: branch 2 at q = (0, 1/13, 1/5), ×4, 14 cm⁻¹, 1.7 km/s, 9.5 ps, 3.8%; branch 4 at q = (0, 0, 1/5), ×2, 15 cm⁻¹, 2.7 km/s, 7.5 ps, 3.3%; branch 6 at q = (1/5, 0, 0), ×2, 20 cm⁻¹, 2.4 km/s, 6.5 ps, 3.2%; branch 1 at q = (0, 1/13, 0), ×2, 11 cm⁻¹, 1.7 km/s, 9.5 ps, 2.3%; branch 7 at q = (0, 1/13, 1/5), ×4, 29 cm⁻¹, 3.1 km/s, 1.6 ps, 2.1%; branch 2 at q = (0, 1/13, 0), ×2, 13 cm⁻¹, 2.0 km/s, 5.3 ps, 1.8%; branch 1 at q = (0, 1/13, 1/5), ×4, 13 cm⁻¹, 1.5 km/s, 5.5 ps, 1.7%; branch 2 at q = (1/5, 0, 1/5), ×4, 13 cm⁻¹, 1.5 km/s, 5.8 ps, 1.6%. The modes nearest Γ also stand for the longer waves that the mesh misses, so their shares, and those of the lowest frequencies, depend on the mesh. The four-phonon rates are sampled at random, so the lifetime and share of a mode that is scattered mostly that way can be far off.", "It would be 29% higher without four-phonon scattering, the same with one isotope of each element, and the same by relaxation times, which treat every collision as resisting the flow. Tunnelling between modes gives 64% of it, or 0.19 W/(m K), which is left out of the shares of the heat above. Our own correction for the longest sound waves, which phono3py's mesh samples poorly, gives 4% of the conductivity. In grains of 100 nm, whose walls scatter every phonon, it is 0.30 W/(m K), or 100% as much. That includes 0.19 W/(m K) of tunnelling, which was calculated again with the walls' scattering added to the modes' widths. Of the heat in those grains, tunnelling aside, half is carried below 46 cm⁻¹ and nine tenths below 107, and the lowest three branches carry 22%. Tunnelling isn't calculated again for the mean values without four-phonon scattering and with one isotope of each element, but is held at 0.19 W/(m K).", "By the fitted force constants, the lowest optical mode at Γ is 15 cm⁻¹, moving the atoms mostly along b, with 96% of its kinetic energy on Pb; and the lowest mode of the waves that double the cell, at q = (0, 0, 1/2), is 15 cm⁻¹, moving the atoms mostly along b, with 94% of its kinetic energy on Pb. Under 40 cm⁻¹ the fit can be off by tens of cm⁻¹, and can hide a weak instability. A mode can be low because its atoms are heavy, so these shares needn't show which atom is held most loosely.", "At 600 K its phonons are strongly damped. Heat then also shifts their frequencies, which is left out, and can change the value by a third or more. The 4f levels of Er, which scatter phonons and hold heat in a real crystal, are left out.", "A separate calculation of its harmonic spectrum, by frozen waves, found no imaginary mode at its own wavevectors.", "The remaining notes are on the crystal's structure and ground state.", "The ground state's band edges weren't searched for again with spin–orbit coupling, so its gap with that may be too wide."]}, "run_times": {"this_property": ["Drawing of randomly displaced supercells: 2 s on 4 vCPUs (Intel Xeon).", "Our DFT code, r²SCAN single point, 62 runs: from 13 s (96 atoms, 2 k-points) to 1.9 min (120 atoms, 4 k-points) on 16 vCPUs, summing to 45 min.", "Our DFT code, r²SCAN DFPT permittivity and Born charges with their ground state (24 atoms, 32 k-points, 224-point k-mesh for the field's response in a reduced basis): 16 min on 32 vCPUs (Intel Xeon).", "phono3py and FourPhonon, phonon Boltzmann transport with three-phonon scattering and randomly sampled four-phonon processes, after a fit of force constants to given forces (24 atoms, 325 three-phonon q-points): 5.6 min on 16 vCPUs (AMD EPYC).", "Together these used 22 vCPU-hours."]}}